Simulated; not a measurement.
{"formula": "K2NaMoF6", "space_group": "Fm-3m", "property": "infrared spectrum", "method": {"name": "r²SCAN+U (U = 2.7 eV on Mo), from the harmonic vibrations at Γ and the Born charges, with those charges from Berry phases, and with the electronic permittivity in HSE06", "program": "dft", "known_error": "In our tests of r²SCAN on 200 measured infrared and Raman lines of 41 crystals, half of the frequencies were within 1.6% and nine in ten within 7%, soft ones worst, but no intensity was compared with a measurement; none of those tests was on a magnet."}, "notes": ["In our tests HSE06's electronic permittivity was 5% below the measured one in MnO, and 7 to 25% below PBEsol+U's in four oxides.", "By symmetry, the optical modes are A1g + Eg + 2T2g, seen in Raman spectra alone; 4T1u, seen in infrared spectra alone; and T1g + T2u, seen in neither.", "Only a few kinds of bond are examined in naming a mode's motion, so it may also stretch others.", "The lines are at their harmonic, transverse frequencies, and a negative one is imaginary. Stability away from Γ wasn't calculated. Intensities are areas, averaged over directions and for a mole of the formula as it's written. A relative one has the largest as 100, and is null where symmetry forbids the line. Only the main shares of the kinetic energy are given.", "The remaining notes are on the crystal's structure and ground state.", "A real form can lie above another if it is made at high pressure or temperature. DFT can also misrank two forms, as r²SCAN puts rutile above anatase, and hcp Co above bcc.", "The gap in r²SCAN+U may be too narrow, but a U on Mo or W can also open a gap in a crystal that is really a metal.", "r²SCAN+U can choose the wrong magnetic order, or give one to a crystal that really has none."], "caution": "Some of these results are doubtful; see the notes after them.", "structure": {"cell": {"a": 8.498}, "sites": [["K", "8c", 0.25, 0.25, 0.25], ["Na", "4a", 0, 0, 0], ["Mo", "4b", 0.5, 0.5, 0.5], ["F", "24e", 0.2585, 0, 0]], "relaxed_in": "r²SCAN+U (U = 2.7 eV on Mo)", "starting_structure": "a measured one from the Crystallography Open Database"}, "values": {"infrared_active_lines": 4, "strongest_line_cm-1": null, "as_calculated_for_the_unstable_structure": {"strongest_line_cm-1": 498, "its_intensity_km_per_mol": 1198, "total_intensity_km_per_mol": 1842, "highest_polar_longitudinal_frequency_cm-1": 566, "lines": [{"frequency_cm-1": -76, "symmetry": "T1g", "relative_intensity": null, "raman_active": false, "kinetic_energy": "F 100%", "motion": "turns MoF₆ groups"}, {"frequency_cm-1": 77, "symmetry": "T1u", "relative_intensity": 33, "raman_active": false, "kinetic_energy": "K 72%, F 20%"}, {"frequency_cm-1": 80, "symmetry": "T2g", "relative_intensity": null, "raman_active": true, "kinetic_energy": "K 91%"}, {"frequency_cm-1": 150, "symmetry": "T2u", "relative_intensity": null, "raman_active": false, "kinetic_energy": "F 100%", "motion": "bends MoF₆ groups"}, {"frequency_cm-1": 189, "symmetry": "T2g", "relative_intensity": null, "raman_active": true, "kinetic_energy": "F 91%", "motion": "bends MoF₆ groups"}, {"frequency_cm-1": 208, "symmetry": "T1u", "relative_intensity": 19, "raman_active": false, "kinetic_energy": "F 63%, Na 18%, Mo 17%", "motion": "bends MoF₆ groups"}, {"frequency_cm-1": 275, "symmetry": "T1u", "relative_intensity": 2, "raman_active": false, "kinetic_energy": "Na 73%, Mo 22%"}, {"frequency_cm-1": 472, "symmetry": "Eg", "relative_intensity": null, "raman_active": true, "kinetic_energy": "F 100%", "motion": "stretches Mo–F antisymmetrically"}, {"frequency_cm-1": 498, "symmetry": "T1u", "relative_intensity": 100, "raman_active": false, "kinetic_energy": "F 75%, Mo 24%", "motion": "stretches Mo–F antisymmetrically"}, {"frequency_cm-1": 558, "symmetry": "A1g", "relative_intensity": null, "raman_active": true, "kinetic_energy": "F 100%", "motion": "stretches Mo–F symmetrically"}]}}, "ground_state": {"method": "r²SCAN+U", "program": "dft", "energy_above_hull_meV_per_atom": 8, "magnetic_order": "ferromagnetic", "kind_of_order_is_decided_in_this_method": false}, "notes_on_the_results": {"notes": ["No line or strength counts as a value, since the structure is unstable.", "The Born charges, as means over directions and each element's atoms, are 1.18 for K, 1.15 for Na, 2.86 for Mo and −1.06 for F. A line's dipole needn't follow from the mean Born charges, since their principal values run from −1.67 to −0.76 for F. A flat surface's strongest phonon polariton, at which the permittivity is −1, lies at 543 cm⁻¹.", "An imaginary frequency means that in r²SCAN+U the crystal would distort along that vibration. Moving the atoms along the vibration at 76i cm⁻¹ would lower the space group to I4/m, R-3 or C2/m, or further, depending on how its components are combined.", "The remaining notes are on the crystal's structure and ground state.", "The crystal lies 8 meV per atom above another structure of this formula, one from Alexandria in space group P2_1/c.", "The magnetic order is undecided, since the lowest states are too close to rank with confidence.", "The gap depends on the order: in r²SCAN+U and on the same k-points, another state, with opposed spins and no net moment, has a gap that is 0.11 eV wider."]}, "run_times": {"this_property": ["r²SCAN+U finite-difference Γ-point phonons with their ground state (10 atoms, 4×4×4 k-mesh, spin-polarised): 26 s on 16 vCPUs (Intel Xeon).", "r²SCAN+U single point with Berry-phase polarisation, 7 runs (10 atoms, 4×4×4 k-mesh, spin-polarised): 16 to 33 s each on 4 vCPUs (Intel Xeon), summing to 2.8 min.", "HSE06 single point (10 atoms, 16 k-points, spin-polarised): 14 s on 16 vCPUs (Intel Xeon).", "HSE06 DFPT permittivity and Born charges with their ground state (10 atoms, 16 k-points, further k-points of its own for the field's response, spin-polarised): 95 s on 16 vCPUs (Intel Xeon).", "Together these used 47 vCPU-minutes."]}}